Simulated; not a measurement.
{"formula": "CuAu4Al3", "space_group": "I4/mmm", "property": "relaxed structure and formation energy", "method": {"name": "r²SCAN", "program": "our DFT code", "known_error": "On alloys and other crystals with few anions or none in our tests, it missed measured formation enthalpies by 0.05 eV per atom and volumes by 1.5% on average. Its competing phases and elements may have used any of our builds. Put on one zero, their energies agreed within 0.13 meV per atom in nine of ten, but about one magnetic run in fifty ended in another state."}, "notes": ["The values with spin–orbit coupling rest on a further run, with no atom moved. All the others leave it out. In our tests on six compounds, our DFT code and VASP differed by 0.01 eV per atom on average in the coupling's effect on the formation energy.", "The hull is built from a list of measured and predicted phases of these elements, in the same method. Most of those were relaxed by a learned potential and then loosely by DFT, which in a few left the potential's cell as it was.", "In our tests the cohesive energies of 22 transition metals missed by 0.4 eV per atom on average, and a compound carries its elements' errors in proportion.", "The states at the Fermi level are averaged over about 0.1 eV.", "A label such as Al1 counts that element's sites, in the structure's order.", "The formation energy is relative to fcc Cu, fcc Au and fcc Al.", "Our list of phases has no other structure of this formula, so none was compared."], "values": {"formation_energy_eV_per_atom": -0.272, "energy_above_hull_meV_per_atom": 68, "cohesive_energy_eV_per_atom": 3.82, "band_gap_eV": 0.0, "states_at_fermi_level_per_eV_per_atom": 0.22, "unenhanced_sommerfeld_coefficient_mJ_per_K2_per_mol_of_atoms": 0.51, "density_g_per_cm3": 12.44, "volume_Å3_per_atom": 15.56, "magnetic_order": "none", "formation_energy_with_spin_orbit_eV_per_atom": -0.292, "band_gap_with_spin_orbit_eV": 0.0, "states_at_fermi_level_with_spin_orbit_per_eV_per_atom": 0.21, "dimensions_of_bonding": 3, "is_polar": false, "nearest_neighbours_Å": {"Au–Al": 2.69, "Cu–Au": 2.73}, "neighbours": {"Cu": "8 Au at 2.73 Å and 6 Al (2 at 2.96 and 4 at 3.20 Å)", "Au": "6 Al (2 at 2.69, 2 at 2.73 and 2 at 2.76 Å), 2 Cu at 2.73 Å and 6 Au (1 at 3.02, 1 at 3.04 and 4 at 3.20 Å)", "Al1": "8 Au at 2.73 Å, 2 Al at 3.10 Å and 4 Cu at 3.20 Å", "Al2": "8 Au (4 at 2.69 and 4 at 2.76 Å), 1 Cu at 2.96 Å and 1 Al at 3.10 Å"}, "lowest_mixture_of_other_formulas": [{"formula": "Au7Al4", "space_group": "P2_1/m", "share_of_atoms": 0.619, "formation_energy_eV_per_atom": -0.349, "structure_is_from": "our own calculations"}, {"formula": "Cu2AuAl", "space_group": "Pmmn", "share_of_atoms": 0.25, "formation_energy_eV_per_atom": -0.245, "structure_is_by_analogy": true}, {"formula": "AuAl2", "space_group": "Fm-3m", "share_of_atoms": 0.131, "formation_energy_eV_per_atom": -0.483, "structure_is_from": "the Materials Project"}], "energy_above_that_mixture_meV_per_atom": 68}, "structure": {"cell": {"a": 4.532, "c": 12.121}, "sites": [["Cu", "2a", 0, 0, 0], ["Au", "8g", 0, 0.5, 0.1256], ["Al", "2b", 0, 0, 0.5], ["Al", "4e", 0, 0, 0.2445]], "relaxed_in": "r²SCAN", "before_relaxation": {"source": "a calculated one from the Alexandria database", "space_group": "I4/mmm", "cell": {"a": 4.466, "c": 12.911}, "sites": [["Cu", "2a", 0, 0, 0], ["Au", "8g", 0, 0.5, 0.126], ["Al", "2b", 0, 0, 0.5], ["Al", "4e", 0, 0, 0.2459]]}}, "notes_on_the_results": {"notes": ["DFT reaches this structure both by itself and after a learned potential has taken the relaxation's first steps. No distortion of lower symmetry was looked for, except any that an order of spins or orbitals brings, so the crystal may be unstable against one.", "No lower state came from starting with parallel spins."]}, "run_times": {"relaxation_and_ground_state": ["The learned potential PET-MAD, first guess at the structure, which DFT may not use (8 atoms): 12 s on 4 vCPUs (AMD EPYC).", "Our DFT code, r²SCAN single point, 6 runs (8 atoms): from 7 s (75 k-points, spin-polarised) to 14 s (864 k-points) on 4 vCPUs (AMD EPYC), summing to 53 s.", "Our DFT code, r²SCAN relaxation, 3 runs (8 atoms): from 14 s (147 k-points, 9 steps) to 22 s (288 k-points, 10 steps) on 4 vCPUs (AMD EPYC), summing to 50 s.", "Our DFT code, r²SCAN relaxation (8 atoms, 864 k-points, 9 steps): 14 s on 16 vCPUs (AMD EPYC).", "Our DFT code, r²SCAN single point with band energies (8 atoms, 400 k-points, bands at 153 k-points): 14 s on 4 vCPUs (AMD EPYC).", "Our DFT code, r²SCAN single point with density of states (8 atoms, 147 k-points, 1,176-point k-mesh for the density of states): 11 s on 4 vCPUs (AMD EPYC).", "Our DFT code, r²SCAN+SOC single point with density of states (8 atoms, 147 k-points, 1,176-point k-mesh for the density of states): 11 s on 16 vCPUs (AMD EPYC).", "Together these used 16 vCPU-minutes."]}}